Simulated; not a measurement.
{"formula": "SrBi2Ta2O9", "space_group": "Aea2", "property": "infrared spectrum", "method": {"name": "r²SCAN, from the harmonic vibrations at Γ and the Born charges", "program": "dft", "known_error": "In our tests of r²SCAN on 200 measured infrared and Raman lines of 41 crystals, half of the frequencies were within 1.6% and nine in ten within 7%, soft ones worst, but no intensity was compared with a measurement."}, "notes": ["By symmetry, the optical modes are 20A2, seen in Raman spectra alone; and 19A1 + 21B1 + 21B2, seen in both Raman and infrared spectra.", "Only a few kinds of bond are examined in naming a mode's motion, so it may also stretch others.", "The lines are at their harmonic, transverse frequencies, and a negative one is imaginary. Stability away from Γ wasn't calculated. Intensities are areas, averaged over directions and for a mole of the formula as it's written. A relative one has the largest as 100, and is null where symmetry forbids the line. Brackets give the direction of the field that is absorbed. Only the main shares of the kinetic energy are given.", "r²SCAN can greatly overstate the polar distortion of a salt of Pb or Bi, and the frequencies and the static permittivity may then be well off.", "The values leave out spin–orbit coupling."], "caution": "Some of these results are doubtful; see the notes after them.", "structure": {"cell": {"a": 5.554, "b": 25.159, "c": 5.585}, "sites": [["Sr", "4a", 0, 0, 0], ["Bi", "8b", 0.0064, 0.2003, 0.1081], ["Ta", "8b", 0.0004, 0.0833, 0.5016], ["O", "4a", 0, 0, 0.4866], ["O", "8b", 0.0113, 0.158, 0.477], ["O", "8b", 0.2385, 0.424, 0.7305], ["O", "8b", 0.2406, 0.0744, 0.7507], ["O", "8b", 0.2455, 0.2501, 0.8035]], "relaxed_in": "r²SCAN", "starting_structure": "a calculated one from the Alexandria database"}, "values": {"infrared_active_lines": 61, "strongest_line_cm-1": null, "as_calculated_for_the_unstable_structure": {"strongest_line_cm-1": 164, "its_intensity_km_per_mol": 3519, "total_intensity_km_per_mol": 21083, "highest_polar_longitudinal_frequency_cm-1": 937, "lines": [{"frequency_cm-1": -49, "symmetry": "B2 (∥ b)", "relative_intensity": 1, "raman_active": true, "kinetic_energy": "O 93%"}, {"frequency_cm-1": 19, "symmetry": "A1 (∥ c)", "relative_intensity": 0, "raman_active": true, "kinetic_energy": "Bi 75%, O 23%"}, {"frequency_cm-1": 30, "symmetry": "B1 (∥ a)", "relative_intensity": 1, "raman_active": true, "kinetic_energy": "Bi 53%, Ta 28%"}, {"frequency_cm-1": 48, "symmetry": "B2 (∥ b)", "relative_intensity": 10, "raman_active": true, "kinetic_energy": "Bi 43%, O 37%, Ta 18%"}, {"frequency_cm-1": 49, "symmetry": "A1 (∥ c)", "relative_intensity": 0, "raman_active": true, "kinetic_energy": "O 88%"}, {"frequency_cm-1": 59, "symmetry": "A2", "relative_intensity": null, "raman_active": true, "kinetic_energy": "Bi 96%"}, {"frequency_cm-1": 60, "symmetry": "A1 (∥ c)", "relative_intensity": 0, "raman_active": true, "kinetic_energy": "Bi 46%, Ta 28%, O 15%"}, {"frequency_cm-1": 71, "symmetry": "B2 (∥ b)", "relative_intensity": 0, "raman_active": true, "kinetic_energy": "O 67%"}, {"frequency_cm-1": 75, "symmetry": "A2", "relative_intensity": null, "raman_active": true, "kinetic_energy": "Ta 77%, O 19%"}, {"frequency_cm-1": 77, "symmetry": "B2 (∥ b)", "relative_intensity": 0, "raman_active": true, "kinetic_energy": "Bi 79%"}, {"frequency_cm-1": 84, "symmetry": "A2", "relative_intensity": null, "raman_active": true, "kinetic_energy": "O 55%, Bi 22%"}, {"frequency_cm-1": 84, "symmetry": "B1 (∥ a)", "relative_intensity": 0, "raman_active": true, "kinetic_energy": "Bi 69%, Ta 28%"}, {"frequency_cm-1": 87, "symmetry": "B2 (∥ b)", "relative_intensity": 3, "raman_active": true, "kinetic_energy": "Ta 68%, Bi 15%"}, {"frequency_cm-1": 95, "symmetry": "A2", "relative_intensity": null, "raman_active": true, "kinetic_energy": "Bi 96%"}, {"frequency_cm-1": 108, "symmetry": "A2", "relative_intensity": null, "raman_active": true, "kinetic_energy": "Bi 73%, O 17%"}, {"frequency_cm-1": 121, "symmetry": "B1 (∥ a)", "relative_intensity": 0, "raman_active": true, "kinetic_energy": "Ta 50%, Bi 37%"}, {"frequency_cm-1": 124, "symmetry": "A1 (∥ c)", "relative_intensity": 3, "raman_active": true, "kinetic_energy": "Sr 74%, Ta 18%"}, {"frequency_cm-1": 124, "symmetry": "B1 (∥ a)", "relative_intensity": 7, "raman_active": true, "kinetic_energy": "Sr 80%"}, {"frequency_cm-1": 127, "symmetry": "A1 (∥ c)", "relative_intensity": 5, "raman_active": true, "kinetic_energy": "Ta 59%, O 20%, Bi 20%"}, {"frequency_cm-1": 128, "symmetry": "B2 (∥ b)", "relative_intensity": 0, "raman_active": true, "kinetic_energy": "Sr 72%, Bi 16%"}, {"frequency_cm-1": 131, "symmetry": "B1 (∥ a)", "relative_intensity": 0, "raman_active": true, "kinetic_energy": "Sr 98%"}, {"frequency_cm-1": 132, "symmetry": "A2", "relative_intensity": null, "raman_active": true, "kinetic_energy": "Sr 69%, O 19%"}, {"frequency_cm-1": 139, "symmetry": "B2 (∥ b)", "relative_intensity": 0, "raman_active": true, "kinetic_energy": "Bi 66%, O 18%"}, {"frequency_cm-1": 148, "symmetry": "A1 (∥ c)", "relative_intensity": 0, "raman_active": true, "kinetic_energy": "O 67%, Bi 17%"}, {"frequency_cm-1": 155, "symmetry": "B1 (∥ a)", "relative_intensity": 0, "raman_active": true, "kinetic_energy": "Bi 88%"}, {"frequency_cm-1": 157, "symmetry": "A1 (∥ c)", "relative_intensity": 0, "raman_active": true, "kinetic_energy": "Bi 63%, O 21%, Ta 15%"}, {"frequency_cm-1": 162, "symmetry": "B2 (∥ b)", "relative_intensity": 0, "raman_active": true, "kinetic_energy": "Sr 74%, Ta 20%"}, {"frequency_cm-1": 164, "symmetry": "B1 (∥ a)", "relative_intensity": 100, "raman_active": true, "kinetic_energy": "O 74%, Ta 24%"}, {"frequency_cm-1": 178, "symmetry": "A1 (∥ c)", "relative_intensity": 1, "raman_active": true, "kinetic_energy": "O 85%"}, {"frequency_cm-1": 188, "symmetry": "A1 (∥ c)", "relative_intensity": 94, "raman_active": true, "kinetic_energy": "O 82%, Ta 16%"}, {"frequency_cm-1": 188, "symmetry": "A2", "relative_intensity": null, "raman_active": true, "kinetic_energy": "Ta 81%, O 16%"}, {"frequency_cm-1": 195, "symmetry": "B2 (∥ b)", "relative_intensity": 0, "raman_active": true, "kinetic_energy": "O 68%, Ta 27%"}, {"frequency_cm-1": 201, "symmetry": "A2", "relative_intensity": null, "raman_active": true, "kinetic_energy": "O 83%"}, {"frequency_cm-1": 203, "symmetry": "B1 (∥ a)", "relative_intensity": 0, "raman_active": true, "kinetic_energy": "O 93%"}, {"frequency_cm-1": 207, "symmetry": "B1 (∥ a)", "relative_intensity": 0, "raman_active": true, "kinetic_energy": "O 66%, Ta 33%"}, {"frequency_cm-1": 213, "symmetry": "B2 (∥ b)", "relative_intensity": 15, "raman_active": true, "kinetic_energy": "O 84%, Ta 15%"}, {"frequency_cm-1": 223, "symmetry": "A2", "relative_intensity": null, "raman_active": true, "kinetic_energy": "O 97%"}, {"frequency_cm-1": 235, "symmetry": "B1 (∥ a)", "relative_intensity": 10, "raman_active": true, "kinetic_energy": "O 96%"}, {"frequency_cm-1": 238, "symmetry": "A2", "relative_intensity": null, "raman_active": true, "kinetic_energy": "Ta 62%, O 34%"}, {"frequency_cm-1": 245, "symmetry": "B2 (∥ b)", "relative_intensity": 58, "raman_active": true, "kinetic_energy": "O 89%"}, {"frequency_cm-1": 248, "symmetry": "A1 (∥ c)", "relative_intensity": 34, "raman_active": true, "kinetic_energy": "O 89%"}, {"frequency_cm-1": 268, "symmetry": "A2", "relative_intensity": null, "raman_active": true, "kinetic_energy": "O 100%"}, {"frequency_cm-1": 274, "symmetry": "A1 (∥ c)", "relative_intensity": 0, "raman_active": true, "kinetic_energy": "Ta 81%, O 18%"}, {"frequency_cm-1": 274, "symmetry": "B2 (∥ b)", "relative_intensity": 1, "raman_active": true, "kinetic_energy": "O 72%, Ta 19%"}, {"frequency_cm-1": 279, "symmetry": "B1 (∥ a)", "relative_intensity": 4, "raman_active": true, "kinetic_energy": "O 94%"}, {"frequency_cm-1": 285, "symmetry": "B1 (∥ a)", "relative_intensity": 0, "raman_active": true, "kinetic_energy": "Ta 63%, O 37%"}, {"frequency_cm-1": 295, "symmetry": "A1 (∥ c)", "relative_intensity": 2, "raman_active": true, "kinetic_energy": "O 96%"}, {"frequency_cm-1": 297, "symmetry": "A2", "relative_intensity": null, "raman_active": true, "kinetic_energy": "O 91%"}, {"frequency_cm-1": 302, "symmetry": "B1 (∥ a)", "relative_intensity": 0, "raman_active": true, "kinetic_energy": "O 99%"}, {"frequency_cm-1": 308, "symmetry": "B2 (∥ b)", "relative_intensity": 0, "raman_active": true, "kinetic_energy": "O 60%, Ta 31%"}, {"frequency_cm-1": 329, "symmetry": "B2 (∥ b)", "relative_intensity": 26, "raman_active": true, "kinetic_energy": "O 86%"}, {"frequency_cm-1": 346, "symmetry": "A2", "relative_intensity": null, "raman_active": true, "kinetic_energy": "O 77%, Ta 21%"}, {"frequency_cm-1": 350, "symmetry": "A1 (∥ c)", "relative_intensity": 0, "raman_active": true, "kinetic_energy": "O 97%"}, {"frequency_cm-1": 356, "symmetry": "A1 (∥ c)", "relative_intensity": 0, "raman_active": true, "kinetic_energy": "O 99%"}, {"frequency_cm-1": 369, "symmetry": "B1 (∥ a)", "relative_intensity": 0, "raman_active": true, "kinetic_energy": "O 99%"}, {"frequency_cm-1": 404, "symmetry": "B2 (∥ b)", "relative_intensity": 2, "raman_active": true, "kinetic_energy": "O 94%"}, {"frequency_cm-1": 430, "symmetry": "A1 (∥ c)", "relative_intensity": 0, "raman_active": true, "kinetic_energy": "O 88%"}, {"frequency_cm-1": 433, "symmetry": "B1 (∥ a)", "relative_intensity": 0, "raman_active": true, "kinetic_energy": "O 100%"}, {"frequency_cm-1": 436, "symmetry": "A1 (∥ c)", "relative_intensity": 0, "raman_active": true, "kinetic_energy": "O 98%"}, {"frequency_cm-1": 438, "symmetry": "B2 (∥ b)", "relative_intensity": 0, "raman_active": true, "kinetic_energy": "O 96%"}, {"frequency_cm-1": 441, "symmetry": "A2", "relative_intensity": null, "raman_active": true, "kinetic_energy": "O 97%"}, {"frequency_cm-1": 442, "symmetry": "A2", "relative_intensity": null, "raman_active": true, "kinetic_energy": "O 99%"}, {"frequency_cm-1": 450, "symmetry": "A2", "relative_intensity": null, "raman_active": true, "kinetic_energy": "O 100%"}, {"frequency_cm-1": 475, "symmetry": "B1 (∥ a)", "relative_intensity": 0, "raman_active": true, "kinetic_energy": "O 99%", "motion": "stretches Ta–O"}, {"frequency_cm-1": 483, "symmetry": "B1 (∥ a)", "relative_intensity": 14, "raman_active": true, "kinetic_energy": "O 99%"}, {"frequency_cm-1": 516, "symmetry": "B1 (∥ a)", "relative_intensity": 0, "raman_active": true, "kinetic_energy": "O 97%"}, {"frequency_cm-1": 527, "symmetry": "B2 (∥ b)", "relative_intensity": 56, "raman_active": true, "kinetic_energy": "O 99%", "motion": "stretches Ta–O"}, {"frequency_cm-1": 561, "symmetry": "A2", "relative_intensity": null, "raman_active": true, "kinetic_energy": "O 96%"}, {"frequency_cm-1": 586, "symmetry": "A2", "relative_intensity": null, "raman_active": true, "kinetic_energy": "O 99%", "motion": "stretches Ta–O"}, {"frequency_cm-1": 597, "symmetry": "B2 (∥ b)", "relative_intensity": 0, "raman_active": true, "kinetic_energy": "O 99%", "motion": "stretches Ta–O"}, {"frequency_cm-1": 601, "symmetry": "B1 (∥ a)", "relative_intensity": 67, "raman_active": true, "kinetic_energy": "O 99%", "motion": "stretches Ta–O"}, {"frequency_cm-1": 611, "symmetry": "A1 (∥ c)", "relative_intensity": 63, "raman_active": true, "kinetic_energy": "O 99%", "motion": "stretches Ta–O"}, {"frequency_cm-1": 641, "symmetry": "B1 (∥ a)", "relative_intensity": 0, "raman_active": true, "kinetic_energy": "O 95%", "motion": "stretches Ta–O"}, {"frequency_cm-1": 644, "symmetry": "B2 (∥ b)", "relative_intensity": 8, "raman_active": true, "kinetic_energy": "O 95%", "motion": "stretches Ta–O"}, {"frequency_cm-1": 647, "symmetry": "A1 (∥ c)", "relative_intensity": 1, "raman_active": true, "kinetic_energy": "O 99%", "motion": "stretches Ta–O"}, {"frequency_cm-1": 655, "symmetry": "A2", "relative_intensity": null, "raman_active": true, "kinetic_energy": "O 96%", "motion": "stretches Ta–O"}, {"frequency_cm-1": 656, "symmetry": "B2 (∥ b)", "relative_intensity": 0, "raman_active": true, "kinetic_energy": "O 99%", "motion": "stretches Ta–O"}, {"frequency_cm-1": 763, "symmetry": "B2 (∥ b)", "relative_intensity": 4, "raman_active": true, "kinetic_energy": "O 99%", "motion": "stretches Ta–O"}, {"frequency_cm-1": 782, "symmetry": "A1 (∥ c)", "relative_intensity": 1, "raman_active": true, "kinetic_energy": "O 93%", "motion": "stretches Ta–O"}, {"frequency_cm-1": 934, "symmetry": "A2", "relative_intensity": null, "raman_active": true, "kinetic_energy": "O 100%", "motion": "stretches Ta–O"}, {"frequency_cm-1": 937, "symmetry": "B1 (∥ a)", "relative_intensity": 0, "raman_active": true, "kinetic_energy": "O 100%", "motion": "stretches Ta–O"}]}}, "ground_state": {"method": "r²SCAN", "program": "dft", "energy_above_hull_meV_per_atom": 5, "magnetic_order": "none"}, "notes_on_the_results": {"notes": ["The second strongest line, at 188 cm⁻¹, is 94% as strong as the strongest, so a small error could make them change places. No line or strength counts as a value, since the structure is unstable.", "The Born charges, as means over directions and each element's atoms, are 2.56 for Sr, 4.31 for Bi, 7.69 for Ta and −2.95 for O. A line's dipole needn't follow from the mean Born charges, since their principal values run from −5.85 to −1.63 for O.", "An imaginary frequency means that in r²SCAN the crystal would distort along that vibration. Moving the atoms along the vibration at 49i cm⁻¹ would lower the space group to Pc.", "The remaining notes are on the crystal's structure and ground state.", "The crystal lies 5 meV per atom above another structure of this formula, a measured one (COD 1525918) in space group Cmc2_1.", "Without spin–orbit coupling, a wide gap in r²SCAN of an oxide of Bi is typically within about 10% of the measured edge of absorption."]}, "run_times": {"this_property": ["r²SCAN DFPT Γ-point phonons, permittivity and Born charges with their ground state (28 atoms, 48 k-points, further k-points of its own for the field's response): 2.6 min on 16 vCPUs (AMD EPYC)."]}}